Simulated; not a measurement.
{"formula": "Sr2ThZrN4", "space_group": "P2/m", "property": "refractive index and optical absorption", "method": {"name": "r²SCAN by independent particles, moved to HSE06's gap, without excitons, local fields, phonons or spin–orbit coupling", "program": "dft", "known_error": "In our tests on 54 crystals with direct gaps over 1.2 eV, it missed the refractive index measured below the gap by 3% on average, while Abbe numbers were about a quarter too high, and absorption near the edge was often only half the measured."}, "notes": ["The onsets share the error of HSE06's gap. In our tests on 150 semiconductors to which it gave 1 to 4 eV, HSE06 missed the measured gap by 0.3 eV on average, and was up to about 1 eV too narrow in ionic ones.", "Coordinates of k are in the reciprocal axes of the conventional cell.", "The remaining notes are on the crystal's structure and ground state.", "The ground state's two gaps alone don't show whether spin–orbit coupling has inverted the bands.", "With spin–orbit coupling a gap in r²SCAN is usually too narrow, unless the bands are inverted, so it needn't be nearer the real one than the gap without."], "caution": "Some of these results are doubtful; see the notes after them.", "structure": {"cell": {"a": 6.159, "b": 3.559, "c": 6.326, "beta": 108.79}, "sites": [["Sr", "1a", 0, 0, 0], ["Sr", "1e", 0.5, 0.5, 0], ["Th", "1f", 0, 0.5, 0.5], ["Zr", "1g", 0.5, 0, 0.5], ["N", "2m", 0.2553, 0, 0.7046], ["N", "2n", 0.2763, 0.5, 0.2946]], "relaxed_in": "r²SCAN", "starting_structure": "a calculated one from the Alexandria database"}, "values": {"refractive_index_at_long_wavelengths": 2.76, "electronic_permittivity": 7.6, "refractive_index_at_589_nm": 2.97, "refractive_index_at_589_nm_by_polarisation": {"at 17° from c": 2.84, "at 36° from a": 2.92, "along b": 3.13}, "birefringence_at_long_wavelengths": 0.253, "birefringence_at_589_nm": 0.297, "abbe_number": null, "onset_of_direct_absorption_at_1_per_μm_eV": 1.08, "onset_above_band_gap_eV": 0.07, "onset_of_direct_absorption_at_10_per_μm_eV": 2.06, "direct_absorption_at_589_nm_per_μm": 10, "efficiency_of_an_ideal_solar_cell_0.5_μm_thick_by_direct_absorption_percent": 28.4}, "ground_state": {"method": "r²SCAN", "program": "dft", "energy_above_hull_meV_per_atom": 51, "magnetic_order": "none"}, "notes_on_the_results": {"notes": ["Every transition is moved up by 0.59 eV, which makes the least direct gap 1.02 eV, as in HSE06. That is also its band gap.", "The transition across r²SCAN's least direct gap, at the zone-boundary point k = (0.5, 0.5, −0.5), is weak: its Kane energy 2|p|²/m is 0.45 eV, as a mean over polarisations. The first transition at that point whose mean Kane energy is 1 eV or more lies 0.57 eV higher.", "Some polarisation reaches 1 per μm at 1.02 eV, and at 1.62 eV all of them do, a spread of 0.59 eV. The first polarisation lies at 6° from a and the last nearly perpendicular to the ab plane, 78° apart.", "Up to 8 eV, the mean ε₂, smoothed by 0.1 eV, has a peak of 6.9 at 6.3 eV.", "Light of 589 nm lies above the direct gap, so the index there is the real part of a complex one, which we haven't tested and which can change fast with the wavelength. The mean index doesn't rise from 656 nm to 486, where it is 3.04 and 2.86, so it has no Abbe number.", "Sunlight (AM1.5G) offers 47.4 mA/cm² above the band gap of 1.02 eV, of which a film 500 nm thick on a mirror, with no reflection at its front, absorbs 42.7. With only the radiative loss of a perfect absorber with that gap, a film's efficiency would be 28.4%. That is as uncertain as the absorption near the edge.", "The shift exceeds the gap that it corrects, so the strength of the absorption near the edge is uncertain.", "Spin–orbit coupling, which is left out, narrows the least direct gap by 0.21 eV, and may move the onsets by as much.", "The remaining notes are on the crystal's structure and ground state.", "In r²SCAN, a gap as narrow as this crystal's is often half the real one, or less."]}, "run_times": {"this_property": ["HSE06 single point with band energies (8 atoms, 128 k-points, bands at 2 k-points): 24 s on 16 vCPUs (Intel Xeon).", "r²SCAN single point with independent-particle optics (8 atoms, 240 k-points, 120-point k-mesh for the optics, 87 bands, k·p interpolation between the k-points): 75 s on 4 vCPUs (Intel Xeon).", "r²SCAN single point with independent-particle optics (8 atoms, 240 k-points, 1 k-point for the optics, 38 empty bands): 38 s on 4 vCPUs (Intel Xeon).", "Together these used 14 vCPU-minutes."]}}